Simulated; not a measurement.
{"formula": "AlZr6N4", "space_group": "Cmcm", "property": "Bader charges", "method": {"name": "r²SCAN, with Bader's analysis of the density", "program": "our DFT code", "known_error": "In our tests on over 100 crystals, our DFT code's and VASP's mean charges of an element differed by 0.01 e in the median, and by about 0.3 e at most, in perchlorates, where our DFT code's match a calculation with all the electrons."}, "notes": ["Sites are numbered by element in the order of the structure's list, and are given only where an element's atoms differ by 0.05 e or more.", "A Bader charge is not an oxidation state: in a salt it's usually smaller, and in an alloy it also counts how the atoms share the space.", "Our own script averages the atoms' charges, and gives any maximum of the density on a bond between two like atoms of a non-metal or metalloid to those atoms.", "Electrons between the atoms, as in an electride, count as an atom's unless the density has a maximum there."], "structure": {"cell": {"a": 3.317, "b": 11.029, "c": 17.318}, "sites": [["Al", "4c", 0, 0.1629, 0.25], ["Zr", "4a", 0, 0, 0], ["Zr", "4c", 0, 0.8595, 0.25], ["Zr", "8f", 0, 0.2761, 0.0826], ["Zr", "8f", 0, 0.4617, 0.6482], ["N", "8f", 0, 0.0922, 0.6182], ["N", "8f", 0, 0.3613, 0.5368]], "relaxed_in": "r²SCAN", "starting_structure": "a calculated one from the Alexandria database"}, "values": {"mean_charges_e": {"Al": -1.49, "Zr": 1.54, "N": -1.94}, "charges_of_unlike_sites_e": {"Zr1": 1.95, "Zr2": 0.85, "Zr3": 1.85, "Zr4": 1.38}, "mean_basin_volumes_Å3": {"Al": 23.3, "Zr": 14.0, "N": 12.8}}, "ground_state": {"method": "r²SCAN", "program": "our DFT code", "energy_above_hull_meV_per_atom": 51, "magnetic_order": "none"}, "run_times": {"this_property": ["Our DFT code, r²SCAN single point with Bader charges (22 atoms, 300 k-points): 30 s on 16 vCPUs (AMD EPYC)."]}}